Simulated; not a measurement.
{"formula": "CaFe2O(BO3)2", "space_group": "R32", "property": "surface energy and band edges", "of": {"face": "(1 0 -1 1)", "terminations": ["half a plane of CaO2, with OB at 1.21 Å, Fe at 1.83 Å, O at 1.96 Å, O at 2.14 Å, O at 2.32 Å, Fe at 2.45 Å, OB at 3.06 Å and CaO2 at 4.24 Å beneath it as cut", "half a plane of CaO2, with OB at 1.21 Å, Fe at 1.83 Å, O at 1.95 Å, O at 2.14 Å, O at 2.32 Å, Fe at 2.45 Å, OB at 3.06 Å and CaO2 at 4.24 Å beneath it as cut"]}, "method": {"name": "r²SCAN+U (U = 2.5 eV on Fe) on a slab, with HSE06 for the band edges that are marked so", "program": "dft", "known_error": "Magnets with a gap are untested, and on ten faces of other crystals ionisation energies were on average 0.8 eV too low in r²SCAN and 0.4 eV off in HSE06, and up to 1.7 and 1.1 too low. No slab in those tests had a U."}, "notes": ["The slab was started in the crystal's magnetic order, and no other was tried at the face.", "The band edges are the crystal's own, and leave out the face's states in the gap, which either side may hold.", "The moments are sizes, for each element's outermost atoms, however deep those lie. Each is within a sphere whose radius is about 0.4 of its atom's shortest bond, so a change in that bond at the face changes the value by that alone.", "The cut leaves half of one plane on each side, and a face that ends in a whole plane can have very different values.", "The cut breaks 7.4 Ca–O (2.38 Å) and 4.9 Fe–O (1.91 Å) bonds per nm², for the two new faces together.", "The slab's two sides differ, so its energy and stress are their means, and any pair of numbers is in the order of the terminations.", "With a U, the d or f electrons at a face may have several states, and no other was sought.", "The slab is bare and stoichiometric. A learned potential (PET-OMat) chose its cut and starting positions, from which r²SCAN+U relaxed it, with its middle held. A reconstruction may have been missed.", "The remaining notes are on the crystal's structure and ground state.", "In our tests on oxides, the gap in r²SCAN with a U missed measured ones by 0.5 eV on average, and was about as often too wide as too narrow.", "r²SCAN+U can choose the wrong magnetic order, or give one to a crystal that really has none."], "caution": "Some of these results are doubtful; see the notes after them.", "structure": {"cell": {"a": 4.927, "c": 24.367}, "sites": [["Ca", "3a", 0, 0, 0], ["Fe", "6c", 0, 0, 0.4271], ["B", "6c", 0, 0, 0.2702], ["O", "3b", 0, 0, 0.5], ["O", "18f", 0.0145, 0.7289, 0.2716]], "relaxed_in": "r²SCAN+U (U = 2.5 eV on Fe)", "starting_structure": "a calculated one from the Alexandria database", "slab": {"atoms": 144, "thickness_A": 25.2, "surface_cell": {"a": 8.61, "b": 9.85, "gamma": 73.4}}}, "values": {"mean_surface_energy_J_per_m2": 0.79, "ionisation_energy_eV": [5.92, 5.87], "electron_affinity_eV": [2.58, 2.53], "ionisation_energy_hse06_eV": [6.69, 6.63], "electron_affinity_hse06_eV": [2.2, 2.15], "filled_surface_states_above_valence_top_eV": 0.19, "empty_surface_states_below_conduction_bottom_eV": 0.36, "mean_tensile_surface_stress_averaged_over_directions_N_per_m": 2.2, "outer_atoms_move_out_from_slab_middle_A": [{"O": {"least": -0.92, "greatest": -0.77}, "Ca": -0.47}, {"Ca": -0.46, "O": -0.85}], "moment_within_spheres_of_topmost_atoms_μB": [{"Fe": 3.74}, {"Fe": 3.73}], "their_moment_within_spheres_in_the_crystal_μB": [{"Fe": 3.68}, {"Fe": 3.68}]}, "ground_state": {"method": "r²SCAN+U", "program": "dft", "energy_above_hull_meV_per_atom": 73, "magnetic_order": "antiferromagnetic"}, "notes_on_the_results": {"notes": ["Relaxing moves O atoms by up to 2.3 Å, so the values are of a face that has rearranged, and may no longer end as it was cut."]}, "run_times": {"this_property": ["The learned potential PET-OMat, first guess at the structure, which DFT may not use (24 atoms): 17 s on 4 vCPUs (AMD EPYC).", "The learned potential PET-OMat, screening and relaxations of candidate slabs, 4 runs: from 4.4 min (at most 96 atoms, 1 face) to 15 min (at most 200 atoms, 6 faces) on 16 vCPUs (AMD EPYC), summing to 38 min.", "r²SCAN+U relaxation in a fixed cell, 6 runs (spin-polarised, cell with vacuum): from 2.1 min (120 atoms, 4 k-points, 7 steps) to 6.4 min (96 atoms, 4 k-points, 9 steps) on 16 vCPUs, summing to 22 min.", "r²SCAN+U single point, 14 runs (spin-polarised): from 16 s (48 atoms, 6 k-points, cell with vacuum) to 12 min (144 atoms, 9 k-points, cell with vacuum) on 16 vCPUs, summing to 39 min.", "r²SCAN+U single point (144 atoms, 42 k-points, spin-polarised, cell with vacuum): 35 min on 32 vCPUs (Intel Xeon).", "r²SCAN+U single point with band energies, 4 runs (spin-polarised): from 13 s (24 atoms, 30 k-points, bands at 1 k-point) to 9.1 min (120 atoms, 6 k-points, bands at 14 k-points, cell with vacuum) on 16 vCPUs, summing to 20 min.", "r²SCAN+U single point with band energies (24 atoms, 16 k-points, bands at 1 k-point, spin-polarised): 22 s on 4 vCPUs (Intel Xeon).", "HSE06 single point with band energies (24 atoms, 16 k-points, bands at 2 k-points, spin-polarised): 53 s on 16 vCPUs (AMD EPYC).", "HSE06 single point, 3 runs (spin-polarised, cell with vacuum): from 1.9 min (48 atoms, 6 k-points) to 13 min (96 atoms, 4 k-points) on 16 vCPUs, summing to 17 min.", "Together these used 55 vCPU-hours.", "These runs were for 3 cuts of its faces together."]}}